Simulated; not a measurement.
{"formula": "Au6Zn5", "space_group": "Immm", "property": "orbital make-up of the electronic states", "method": {"name": "r²SCAN, with Löwdin's projections of the states", "program": "our DFT code", "known_error": "In our tests on 61 crystals, our DFT code and VASP agreed within 0.05 eV on a centre and 1 point on a share nine times in ten, but another choice of orbitals often changes a share by 10 to 60% of itself, and typically moves a centre by 0.1 eV, or by 0.3 for an early metal's d and 0.7 for a metal's p."}, "notes": ["Our DFT code projects the states on free atoms' orbitals, made orthogonal by Löwdin's method, and our own script averages over energy, so counts and shares are approximate.", "A shell's centre is the mean energy of the middle 80% of its filled states, over all its element's atoms, and its marks are the means around their 10% and 90% points. Its count includes its share of the bonds, so a formally empty shell has one too.", "In our tests against measurement (in arXiv:1505.05245 and arXiv:2007.11150), r²SCAN put the d states of Zn and Cd 1.6 to 3.2 eV too high.", "Energies are from the Fermi level, and states are counted down to −12 eV, or −17 for Zn 3d. A shell may have gaps between its marks, so its centre is a mean and needn't be a level. Weight in a distant band can pull a mark far out, and the centre too.", "Densities of states are of both spins, and are converged to about 5%, except beside narrow peaks and in dips. Those at the Fermi level are averaged over about 0.1 eV, so beside a steep edge they take in its tail.", "These states are calculated without spin–orbit coupling, which would split Au 5d."], "caution": "Some of these results are doubtful; see the notes after them.", "structure": {"cell": {"a": 4.402, "b": 6.23, "c": 13.085}, "sites": [["Au", "4g", 0, 0.2624, 0], ["Au", "8l", 0, 0.2377, 0.343], ["Zn", "2b", 0, 0.5, 0.5], ["Zn", "4i", 0, 0, 0.1668], ["Zn", "4j", 0.5, 0, 0.3278]], "relaxed_in": "r²SCAN", "starting_structure": "a calculated one from the Alexandria database"}, "values": {"filled_shells": {"Au 5d": {"electrons_per_atom": 9.8, "centre_eV": -4.88, "lower_mark_eV": -6.9, "upper_mark_eV": -3.5}, "Zn 3d": {"electrons_per_atom": 10.0, "centre_eV": -7.84, "lower_mark_eV": -8.3, "upper_mark_eV": -6.7}}, "states_at_the_fermi_level_per_eV_per_atom": 0.27, "mean_states_per_eV_per_atom_in_ranges_from_the_fermi_level": {"−1.5 to 0 eV": 0.28, "−0.3 to 0 eV": 0.26, "0 to 0.3 eV": 0.27, "0 to 1.5 eV": 0.24}, "shares_at_the_fermi_level_percent": {"Au 5d": 13, "Zn 3d": 1, "the rest": 86}, "states_at_the_fermi_level_per_eV_per_atom_of_its_element": {"Au 5d": 0.065, "Zn 3d": 0.006}}, "ground_state": {"method": "r²SCAN", "program": "our DFT code", "energy_above_hull_meV_per_atom": 21, "magnetic_order": "none"}, "notes_on_the_results": {"notes": ["Within 1.5 eV of the Fermi level the density of states, per eV and atom and averaged over about 0.1 eV, is highest (0.32) at the lower end of that range. Within 1.5 eV of the Fermi level it is lowest (0.23) at +0.85 eV.", "The rest of the states lies in shells that aren't named, such as most elements' outer s, or in no orbital, as between the atoms. At the Fermi level it is so large that the named shells are a poor description. Most metals' empty p shells aren't projected on, so their neighbours' counts and shares take in part of that weight."]}, "run_times": {"this_property": ["Our DFT code, r²SCAN single point with density of states (11 atoms, 9×9×9 k-mesh, 16×16×16 k-mesh for the density of states): 69 s on 16 vCPUs (AMD EPYC)."]}}